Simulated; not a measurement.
{"formula": "FrRbVSe3", "space_group": "C2/m", "property": "relaxed structure and formation energy", "method": {"name": "r²SCAN+rVV10", "program": "dft", "known_error": "On compounds with a large volume per atom in our tests, it missed measured formation enthalpies by 0.06 eV per atom and volumes by 1.7% on average."}, "notes": ["DFT took every step of the relaxation. No distortion of lower symmetry was looked for, except any that an order of spins or orbitals brings, so the crystal may be unstable against one.", "The values with spin–orbit coupling rest on a further run, with no atom moved and the spins started along c. All the others leave it out.", "The hull is built from a list of measured and predicted phases of these elements, in the same method. Most of those were relaxed by a learned potential and then loosely by DFT, which in a few left the potential's cell as it was.", "A label such as Se1 counts that element's sites, in the structure's order.", "Our list of phases has no other structure of this formula, so none was compared.", "Nearly all the compounds of Fr from which the hull is built are copies of like elements' compounds, so a missing competing phase is likelier than usual.", "Francium has no stable isotope, so this crystal is radioactive.", "Its gap is called direct or indirect in the zone of the magnetic cell, which is twice as large as the crystal's primitive cell and folds its bands.", "Without a U, the gap in r²SCAN+rVV10 of a compound with moments on an open d shell can be several times too narrow.", "r²SCAN+rVV10 can choose the wrong magnetic order, or give one to a crystal that really has none."], "structure": {"cell": {"a": 14.092, "b": 7.351, "c": 10.267, "beta": 126.91}, "sites": [["Fr", "4i", 0.2062, 0, 0.8227], ["Rb", "4i", 0.4176, 0, 0.6478], ["V", "4i", 0.1106, 0, 0.1716], ["Se", "4g", 0, 0.2515, 0], ["Se", "4i", 0.1125, 0, 0.3939], ["Se", "4i", 0.298, 0, 0.2425]], "relaxed_in": "r²SCAN+rVV10", "before_relaxation": {"source": "a guess, made by putting other elements into another crystal's structure, with its cell estimated from like compounds, by learned potentials and a fit to DFT's volumes", "space_group": "C2/m", "cell": {"a": 14.462, "b": 7.473, "c": 10.476, "beta": 127.33}, "sites": [["Fr", "4i", 0.2048, 0, 0.8136], ["Rb", "4i", 0.4172, 0, 0.6399], ["V", "4i", 0.109, 0, 0.1667], ["Se", "4g", 0, 0.2526, 0], ["Se", "4i", 0.1118, 0, 0.3875], ["Se", "4i", 0.2922, 0, 0.2302]]}}, "values": {"formation_energy_eV_per_atom": -1.242, "energy_above_hull_meV_per_atom": 9, "band_gap_eV": 0.85, "gap_is_direct": false, "least_direct_gap_eV": 0.87, "density_g_per_cm3": 4.66, "volume_Å3_per_atom": 35.43, "magnetic_order": "antiferromagnetic", "kind_of_order_is_decided_in_this_method": true, "net_moment_μB_per_formula_unit": 0.0, "formation_energy_with_spin_orbit_eV_per_atom": -1.243, "band_gap_with_spin_orbit_eV": 0.85, "dimensions_of_bonding": 3, "is_polar": false, "nearest_neighbours_Å": {"V–Se": 2.27, "Rb–Se": 3.43, "Fr–Se": 3.62}, "neighbours": {"Fr": "7 Se at 3.62 to 3.84 Å [2 more Se at 4.64 Å]", "Rb": "7 Se at 3.43 to 3.70 Å", "V": "4 Se (1 at 2.27, 1 at 2.28 and 2 at 2.38 Å) and 1 V at 2.99 Å [VSe₄ tetrahedron, angles 102 to 112°]", "Se1": "2 V at 2.38 Å (78° apart), 2 Rb at 3.57 Å and 2 Fr at 3.84 Å", "Se2": "1 V at 2.27 Å, 3 Rb (1 at 3.44 and 2 at 3.70 Å) and 2 Fr at 3.62 and 3.76 Å", "Se3": "1 V at 2.28 Å, 2 Rb at 3.43 and 3.45 Å and 3 Fr (1 at 3.68 and 2 at 3.73 Å)"}, "lowest_mixture_of_other_formulas": [{"formula": "Fr3VSe4", "space_group": "Pnma", "share_of_atoms": 0.444, "formation_energy_eV_per_atom": -1.274, "structure_is_by_analogy": true}, {"formula": "Rb3VSe4", "space_group": "Pnma", "share_of_atoms": 0.444, "formation_energy_eV_per_atom": -1.274, "structure_is_from": "Alexandria"}, {"formula": "VSe", "space_group": "P6_3/mmc", "share_of_atoms": 0.111, "formation_energy_eV_per_atom": -1.064, "structure_is_from": "the Materials Project"}], "energy_above_that_mixture_meV_per_atom": 9}, "notes_on_the_results": {"notes": ["Through its 4 Se, V shares an edge with 1 V. That count leaves out Fr and Rb.", "The formation energy is relative to bcc Fr (a calculated form, as the solid has never been made), bcc Rb, bcc V and trigonal Se.", "The relaxed crystal is itself among the listed phases, one built by analogy with a form of CsRbVSe₃."]}, "run_times": {"relaxation_and_ground_state": ["r²SCAN+rVV10 single point, 7 runs (12 atoms): from 30 s (48 k-points, light settings) to 2.2 min (3×3×3 k-mesh, spin-polarised) on 4 vCPUs (Intel Xeon), summing to 7.4 min.", "r²SCAN+rVV10 single point, 13 runs: from 16 s (12 atoms, 128 k-points) to 1.7 min (24 atoms, 24 k-points, spin-polarised, light settings) on 16 vCPUs, summing to 12 min.", "r²SCAN+rVV10 relaxation, 8 runs: from 38 s (12 atoms, 128 k-points, 2 steps) to 18 min (24 atoms, 24 k-points, spin-polarised, 8 steps) on 16 vCPUs, summing to 51 min.", "r²SCAN+rVV10 single point with band energies, 3 runs (24 atoms, spin-polarised): from 5.2 min (18 k-points, bands at 12 k-points) to 30 min (64 k-points, bands at 104 k-points) on 16 vCPUs (Intel Xeon), summing to 48 min.", "r²SCAN+rVV10+SOC single point with band energies (24 atoms, 18 k-points, bands at 12 k-points): 32 min on 16 vCPUs (Intel Xeon).", "Together these used 39 vCPU-hours."]}}